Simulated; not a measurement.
{"formula": "AgCuCr2O4", "space_group": "P-6m2", "property": "altermagnetism and spin splitting", "method": {"name": "r²SCAN+U (U = 1 eV on Cr)", "program": "dft", "known_error": "Its classing of a given order agreed with a second analysis for all 137 antiferromagnets in our tests, so it is as sure as the calculated order and structure."}, "notes": ["These values belong to the calculated collinear order, which may well not be the real one, and another order would have others.", "The remaining notes are on the crystal's structure and ground state.", "In our tests on oxides, the gap in r²SCAN with a U missed measured ones by 0.5 eV on average, and was about as often too wide as too narrow.", "r²SCAN+U can choose the wrong magnetic order, or give one to a crystal that really has none."], "caution": "The crystal's structure or ground state is in some doubt; see the notes after the results.", "values": {"is_altermagnet": false, "largest_spin_moment_within_a_sphere_μB": 2.44, "best_other_order_less_best_altermagnet_meV_per_magnetic_atom": -2.1}, "structure": {"cell": {"a": 2.978, "c": 11.902}, "sites": [["Ag", "1a", 0, 0, 0], ["Cu", "1d", "1/3", "2/3", 0.5], ["Cr", "2i", "2/3", "1/3", 0.2608], ["O", "2g", 0, 0, 0.1763], ["O", "2h", "1/3", "2/3", 0.3457]], "relaxed_in": "r²SCAN+U (U = 1 eV on Cr)", "starting_structure": "a calculated one from the Open Quantum Materials Database"}, "ground_state": {"method": "r²SCAN+U", "program": "dft", "energy_above_hull_meV_per_atom": 0, "magnetic_order": "antiferromagnetic"}, "notes_on_the_results": {"notes": ["In the calculated order, spins are opposed in 2/3 of the Cr–Cr pairs at 2.98 Å. The real crystal's pattern can be another.", "It isn't an altermagnet, since a translation takes one spin's atoms to the other's, which makes the two spins' bands the same at every k-point. Of the orders that were searched, the best altermagnet lies 2.1 meV per Cr higher.", "The remaining notes are on the crystal's structure and ground state.", "In its magnetic order, a distortion strains the crystal by up to 0.3% and shifts atoms by up to 0.01 Å, which is averaged out in the structure that is given."]}}